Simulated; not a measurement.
{"formula": "C8H16N2O4", "space_group": "P2_1", "property": "effective masses", "method": {"name": "r²SCAN+rVV10 without spin–orbit coupling or phonons, as the bare bands' conductivity masses, averaged over each edge's carriers at 300 K", "program": "The DFT code and BoltzTraP2 26.3.1"}, "notes": ["A carrier's mass is the harmonic mean over directions.", "The distance to the next band is the least at one k-point, among the states within 0.1 eV of the edge.", "A density-of-states mass gives the effective density of states at 300 K, and can lie under the conductivity mass where a band isn't parabolic.", "Values are capped at 50 mₑ. A heavier mass is only rough, and the interpolation's noise can make it far too light.", "Coordinates of k are in the reciprocal axes of the conventional cell.", "The remaining notes are on the crystal's structure and ground state.", "In a crystal of molecules, the gap in r²SCAN+rVV10 was typically 35 to 45% narrower than by G₀W₀ in our tests."], "structure": {"cell": {"a": 5.389, "b": 6.179, "c": 15.234, "beta": 99.01}, "sites": [["C", "2a", 0.0348, 0, 0.2056], ["C", "2a", 0.0672, 0.6343, 0.4327], ["C", "2a", 0.171, 0.5282, 0.3556], ["C", "2a", 0.2093, 0.5593, 0.8538], ["C", "2a", 0.222, 0.4274, 0.9398], ["C", "2a", 0.2426, 0.7056, 0.2928], ["C", "2a", 0.3591, 0.6108, 0.2152], ["C", "2a", 0.3908, 0.3806, 0.3908], ["H", "2a", 0.022, 0.4299, 0.3174], ["H", "2a", 0.0133, 0.5117, 0.4776], ["H", "2a", 0.0433, 0.446, 0.9651], ["H", "2a", 0.0244, 0.8466, 0.8751], ["H", "2a", 0.0968, 0.2347, 0.59], ["H", "2a", 0.148, 0.25, 0.7466], ["H", "2a", 0.2116, 0.7362, 0.4707], ["H", "2a", 0.2448, 0.2567, 0.9242], ["H", "2a", 0.2876, 0.8905, 0.8316], ["H", "2a", 0.3151, 0.8195, 0.9374], ["H", "2a", 0.3312, 0.2646, 0.4375], ["H", "2a", 0.3838, 0.812, 0.3302], ["H", "2a", 0.3762, 0.528, 0.8234], ["H", "2a", 0.3553, 0.5341, 0.0587], ["H", "2a", 0.4593, 0.2905, 0.338], ["H", "2a", 0.4533, 0.975, 0.5737], ["O", "2a", 0.2182, 0.5807, 0.1423], ["O", "2a", 0.2306, 0.0965, 0.1983], ["O", "2a", 0.4239, 0.502, 0.0026], ["O", "2a", 0.4093, 0.0683, 0.7693], ["N", "2a", 0.0199, 0.8301, 0.259], ["N", "2a", 0.2061, 0.7919, 0.8762]], "relaxed_in": "r²SCAN+rVV10", "starting_structure": "a measured one from the Crystallography Open Database"}, "values": {"electron_mass_mₑ": 4.6, "electron_masses_by_direction_mₑ": {"at 2° from a": 2.3, "along b": 6.6, "at 2° from the normal to the ab plane": 16}, "electron_density_of_states_mass_mₑ": 3.7, "effective_density_of_conduction_states_at_300_K_per_cm3": 1.8e+20, "conduction_bottom_at": "zone-boundary point k = (0.5, 0, 0)", "distance_to_the_next_conduction_band_eV": 0.05, "hole_mass_mₑ": 8.5, "hole_masses_by_direction_mₑ": {"along a": 3.2, "along b": 27, "normal to the ab plane": "over 50"}, "hole_density_of_states_mass_mₑ": 14, "effective_density_of_valence_states_at_300_K_per_cm3": 1.3e+21, "valence_top_at": "zone-boundary point k = (0, 0.5, 0.5)", "distance_to_the_next_valence_band_eV": 0.0}, "ground_state": {"method": "r²SCAN+rVV10", "program": "dft", "energy_above_hull_meV_per_atom": 114, "magnetic_order": "none"}, "notes_on_the_results": {"notes": ["Holes, whose edge lies at the zone-boundary point k = (0, 0.5, 0.5): 3.20 mₑ along a, 26.9 along b and 270 normal to the ab plane, with a harmonic mean of 8.50. Their density-of-states mass, with all bands and valleys, is 13.9 mₑ. Two bands meet at the edge, to within 5 meV."], "on_the_method": {"known_error": "We have no test on crystals of molecules or on bands as narrow as its electrons' and holes', whose masses depend strongly on the functional, and whose real carriers often hop as small polarons."}}, "run_times": {"this_property": ["r²SCAN+rVV10 single point with band energies, 6 runs (60 atoms, 24 k-points): from 10 s (bands at 1 k-point) to 85 s (bands at 320 k-points) on 16 vCPUs (AMD EPYC), summing to 4.5 min.", "BoltzTraP2, band interpolation and Boltzmann transport (60 atoms, 8 bands, 310 irreducible k-points): 3 s on 4 vCPUs (Intel Xeon).", "Together these used 72 vCPU-minutes."]}}